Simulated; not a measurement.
{"formula": "Na2CrTiSe4", "space_group": "P2/m", "property": "relaxed structure and formation energy", "method": {"name": "r²SCAN", "program": "dft", "known_error": "On magnetic metals in our tests, it missed measured formation enthalpies by 0.08 eV per atom and volumes by 2% on average. Its competing phases and elements may have used any of our builds. Put on one zero, their energies agreed within 0.13 meV per atom in nine of ten, but about one magnetic run in fifty ended in another state."}, "notes": ["A learned potential took the relaxation's first steps, and DFT finished it. No distortion of lower symmetry was looked for, except any that an order of spins or orbitals brings, so the crystal may be unstable against one.", "The hull is built from a list of measured and predicted phases of these elements, in the same method. Most of those were relaxed by a learned potential and then loosely by DFT, which in a few left the potential's cell as it was.", "In our tests the cohesive energies of 22 transition metals missed by 0.4 eV per atom on average, and a compound carries its elements' errors in proportion.", "The states at the Fermi level are averaged over about 0.1 eV.", "A label such as Na1 counts that element's sites, in the structure's order.", "Our list of phases has no other structure of this formula, so none was compared.", "Without a U, r²SCAN can turn an insulating sulfide or selenide with moments into a metal, as r²SCAN did GaV₄S₈ in our tests, though most such metals had no gap in HSE06 either.", "r²SCAN can give a metal moments that are too large, or that the real one lacks, and can choose the wrong order."], "caution": "Some of these results are doubtful; see the notes after them.", "structure": {"cell": {"a": 6.596, "b": 3.77, "c": 7.149, "beta": 107.72}, "sites": [["Na", "1a", 0, 0, 0], ["Na", "1e", 0.5, 0.5, 0], ["Cr", "1f", 0, 0.5, 0.5], ["Ti", "1g", 0.5, 0, 0.5], ["Se", "2m", 0.2314, 0, 0.706], ["Se", "2n", 0.2588, 0.5, 0.2901]], "relaxed_in": "r²SCAN", "before_relaxation": {"source": "a calculated one from the Alexandria database", "space_group": "P2/m", "cell": {"a": 6.608, "b": 3.788, "c": 7.213, "beta": 107.47}, "sites": [["Na", "1a", 0, 0, 0], ["Na", "1e", 0.5, 0.5, 0], ["Cr", "1f", 0, 0.5, 0.5], ["Ti", "1g", 0.5, 0, 0.5], ["Se", "2m", 0.2323, 0, 0.7033], ["Se", "2n", 0.2603, 0.5, 0.2923]]}}, "values": {"formation_energy_eV_per_atom": -1.238, "energy_above_hull_meV_per_atom": 13, "cohesive_energy_eV_per_atom": 3.79, "band_gap_eV": 0.0, "states_at_fermi_level_per_eV_per_atom": 0.28, "unenhanced_sommerfeld_coefficient_mJ_per_K2_per_mol_of_atoms": 0.65, "density_g_per_cm3": 4.53, "volume_Å3_per_atom": 21.17, "magnetic_order": "ferromagnetic", "kind_of_order_is_decided_in_this_method": false, "net_moment_μB_per_formula_unit": 4.0, "dimensions_of_bonding": 3, "is_polar": false, "nearest_neighbours_Å": {"Cr–Se": 2.59, "Ti–Se": 2.62, "Na–Se": 2.93}, "neighbours": {"Na1": "6 Se (4 at 2.93 and 2 at 2.95 Å) [NaSe₆ octahedron, angles 79 to 101°]", "Na2": "6 Se at 2.97 Å [NaSe₆ octahedron, angles 79 to 101°]", "Cr": "6 Se at 2.59 Å [CrSe₆ octahedron, angles 86 to 94°]", "Ti": "6 Se (4 at 2.62 and 2 at 2.63 Å) [TiSe₆ octahedron, angles 86 to 94°]", "Se1": "2 Cr at 2.59 Å, 1 Ti at 2.63 Å and 3 Na (1 at 2.95 and 2 at 2.97 Å)", "Se2": "1 Cr at 2.59 Å, 2 Ti at 2.62 Å and 3 Na (2 at 2.93 and 1 at 2.97 Å)"}, "shortest_distances_of_other_pairs_Å": {"Na–Na": 3.77, "Cr–Cr": 3.77, "Ti–Ti": 3.77, "Cr–Ti": 3.8}, "lowest_mixture_of_other_formulas": [{"formula": "NaCrSe2", "space_group": "R-3m", "share_of_atoms": 0.5, "formation_energy_eV_per_atom": -1.105, "structure_is_from": "the Materials Project"}, {"formula": "NaTiSe2", "space_group": "R-3m", "share_of_atoms": 0.5, "formation_energy_eV_per_atom": -1.397, "structure_is_by_analogy": true}], "energy_above_that_mixture_meV_per_atom": 13}, "notes_on_the_results": {"notes": ["Through its 6 Se, Na1 shares edges with 6 Na, 4 Cr and 2 Ti, and corners with 6 Ti. Through its 6 Se, Na2 shares edges with 6 Na, 2 Cr and 4 Ti, and corners with 6 Cr. Through its 6 Se, Cr shares edges with 6 Na, 2 Cr and 4 Ti, and corners with 6 Na. Through its 6 Se, Ti shares edges with 6 Na, 4 Cr and 2 Ti, and corners with 6 Na.", "The formation energy is relative to bcc Na, antiferromagnetic bcc Cr, ω-Ti (lower in r²SCAN than its usual form) and trigonal Se.", "The magnetic order is undecided, since the lowest states are too close to rank with confidence.", "It has no gap, as the valence and conduction bands overlap, by at least 0.61 eV."]}, "run_times": {"relaxation_and_ground_state": ["The learned potential PET-OMat, first guess at the structure, which DFT may not use (8 atoms): 7 s on 4 vCPUs (AMD EPYC).", "r²SCAN single point, 7 runs (8 atoms, spin-polarised): from 30 s (54 k-points) to 49 s (200 k-points, light settings) on 4 vCPUs (Intel Xeon), summing to 5.1 min.", "r²SCAN single point, 16 runs (spin-polarised): from 14 s (8 atoms, 240 k-points, light settings) to 96 s (32 atoms, 140 k-points) on 16 vCPUs, summing to 8.8 min.", "r²SCAN relaxation, 5 runs (spin-polarised): from 18 s (8 atoms, 560 k-points, 4 steps) to 3.1 min (32 atoms, 140 k-points, 4 steps) on 16 vCPUs, summing to 5.4 min.", "r²SCAN single point with band energies, 6 runs (8 atoms, 560 k-points, spin-polarised): from 30 s (bands at 25 k-points) to 58 s (bands at 20 k-points) on 16 vCPUs, summing to 4.4 min.", "Together these used 5.3 vCPU-hours."]}}